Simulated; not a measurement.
{"formula": "TiRhIrZn", "space_group": "F-43m", "property": "plasma frequency and Fermi velocity", "method": {"name": "r²SCAN", "program": "The DFT code and BoltzTraP2 26.3.1", "known_error": "In our tests on 28 metals, its plasma frequencies missed the measured ones by 13% in the median and were mostly too high, most of all in the magnets Fe and FeSn, at 1.7 and 2.6 times the measured."}, "notes": ["BoltzTraP2 interpolated the bands from 120 irreducible k-points. The sums over the Fermi surface are at 300 K, without spin–orbit coupling. The plasma frequency is Drude's, unscreened. All electrons are taken to have one mean free path λ, which isn't calculated. Correlations that make electrons heavier are left out."], "values": {"plasma_frequency_eV": 2.2, "rms_fermi_velocity_1e5_m_per_s": 5.43, "resistivity_times_mean_free_path_1e-16_ohm_m2": 56.9}, "structure": {"cell": {"a": 6.064}, "sites": [["Ti", "4a", 0, 0, 0], ["Rh", "4c", 0.25, 0.25, 0.25], ["Ir", "4d", 0.75, 0.75, 0.75], ["Zn", "4b", 0.5, 0.5, 0.5]], "relaxed_in": "r²SCAN", "starting_structure": "a calculated one from the Open Quantum Materials Database"}, "ground_state": {"method": "r²SCAN", "program": "dft", "energy_above_hull_meV_per_atom": 0, "magnetic_order": "none"}, "notes_on_the_results": {"notes": ["On their own k-mesh, these sums have 0.088 states per eV and atom at the Fermi level."]}, "run_times": {"this_property": ["r²SCAN single point with band energies, 3 runs (4 atoms, 9×9×9 k-mesh): from 6 s (bands at 56 k-points) to 15 s (bands at 320 k-points) on 4 vCPUs (AMD EPYC), summing to 31 s.", "BoltzTraP2, band interpolation and Boltzmann transport, 2 runs (4 atoms, 5 bands): 8 s (56 irreducible k-points) and 8 s (120 irreducible k-points) on 4 vCPUs (Intel Xeon).", "Together these used 3.1 vCPU-minutes."]}}